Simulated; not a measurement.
{"fragment": "cyclo[C(CH2)CHCHCHCH]", "formula": "C6H6", "face": "ScSi(010)", "about": "Part of a network of reactions for the thermal atomic layer deposition of ScSi on itself. The slab was cut from the crystal at rev-vdW-DF2's lattice (a = 3.975, b = 9.870, c = 3.658 Å), and is 7.6 Å thick, with its lowest 50% of atoms held and Sc and Si outermost. In rev-vdW-DF2 it had the lowest surface energy of 26 endings of 9 low-index faces that aren't polar, each in its smallest cell, at chemical potentials midway between those of the film's equilibria with its two neighbouring solids. In rev-vdW-DF2's tests of this slab with Cl, CO and an adatom, a finer k-mesh than the energies' moved an energy of adsorption by up to 0.01 eV (0.6%), a wider cell (where the site was the same) by 0.007 eV (0.3%), and more held layers by 0.02 eV (1.1%), where the percentages are of those energies' mean size. Its low work function can bring the program's warning of density in the vacuum, but 7.5 Å more vacuum moved the energies of HN(CH₃)₂, CH₃ and Br by at most 0.001 eV (0.1% of their binding).", "method": "Plane-wave PAW DFT. rev-vdW-DF2 made the structures and vibrations, from starts that learned potentials proposed, and r²SCAN+rVV10, optB88-vdW and RPBE are single points on those structures. optB88-vdW is close kin to rev-vdW-DF2, so their agreement shows little, and RPBE has no dispersion, so it binds large fragments too weakly. A star marks what is adsorbed. Each fragment is alone in its cell on a clean face, where a film that grows is crowded and rough. Energies are electronic, with no zero-point energy unless they say so. The slab is Sc32Si32, with its lowest 32 atoms held, in a cell of 1.16 nm² by 25 Å, with a dipole correction. Its k-mesh is 2×2 shifted for structures and 3×3 for energies, which are extrapolated from a Gaussian smearing of 0.2 eV. Each energy had a search for lower electronic states. rev-vdW-DF2's also tested for a magnet, and the other methods have spin only where it found one. Free molecules and solids were relaxed in rev-vdW-DF2 too, in cells and meshes of their own, and each method has one cutoff for them and the slab. Atoms count as bonded within 1.22 times the sum of their covalent radii plus 0.1 Å, and hollows of different stacking aren't told apart. Wavenumbers are with the slab held still, so by the reduced mass the stretch of a bond to one of its atoms is too low, by up to about half where that atom is much the lighter.", "search": "The learned potential PET-MAD relaxed 112 starts, which were made by docking it at random sites. It then tried 96 changes to the lowest. Another learned potential relaxed 144 more starts. DFT relaxed 5 of the proposed structures.", "known_errors": ["Against 9 binding energies of H, O and small molecules on Ru, Rh and Ir, derived from measurements, the mean absolute error was 0.33 eV (29% of the mean size) in rev-vdW-DF2, 0.49 (43%) in r²SCAN+rVV10, 0.33 (29%) in optB88-vdW and 0.29 (25%) in RPBE. In rev-vdW-DF2, all of them were too strong. RPBE's error is mostly that of NH₃ and two alkanes, which it binds too weakly or not at all. In rev-vdW-DF2, 7 differences between them of over 0.2 eV (0.61 on average) were 25% off, and 100% had the right sign. So rev-vdW-DF2 missed our pass mark (0.2 eV and 25%, with differences under 50% off and 85% right in sign). Trends between faces are barely tested. No measured case had a halogen, a precursor or a large ligand, or was on Mo or a compound.", "A random 75 early fragments were searched again, about three times as hard and from another seed. In rev-vdW-DF2 that found a state over 0.1 eV lower (3% of a mean formation energy) in 6 of them, by at most 0.8 eV. The larger ones among them had had about 50 to 65 starts on PET-MAD, where later ones have 112."], "adsorption_energy_eV": {"reaction": "cyclo[C(CH2)CHCHCHCH](g) → cyclo[C(CH2)CHCHCHCH]*", "rev-vdW-DF2": -3.12, "r²SCAN+rVV10": -3.35, "optB88-vdW": -3.2, "RPBE": -2.04, "range": "1.31 eV, 45% of their mean size (0.23 eV without RPBE)", "signs": "agree"}, "formation_energy_eV": {"reaction": "6 CH4(g) → cyclo[C(CH2)CHCHCHCH]* + 9 H2(g)", "rev-vdW-DF2": 4.72, "r²SCAN+rVV10": 5.48, "optB88-vdW": 4.56, "RPBE": 6.4, "range": "1.84 eV, 35% of their mean size (0.92 eV without RPBE)", "signs": "agree"}, "desorption": {"about": "Whole, by detailed balance with an ideal gas, assuming that every collision sticks with no barrier, on 15 sites a nm². It may react sooner. The adsorbate's atoms vibrate harmonically on a rigid slab, with imaginary modes and those under 50 cm⁻¹ raised to that, which understates the entropy of what is loosely bound.", "°C": [200, 300, 400], "rev-vdW-DF2_zero_point_change_on_adsorbing_eV": -0.02, "free_energy_of_adsorption_at_10_Pa_eV": {"rev-vdW-DF2": [-1.81, -1.54, -1.27], "r²SCAN+rVV10": [-2.04, -1.77, -1.5], "optB88-vdW": [-1.89, -1.62, -1.35], "RPBE": [-0.73, -0.45, -0.19]}, "log10_rate_constant_per_s": {"rev-vdW-DF2": [-15.3, -9.6, -5.6], "r²SCAN+rVV10": [-17.8, -11.6, -7.3], "optB88-vdW": [-16.2, -10.3, -6.2], "RPBE": [-3.8, -0.1, 2.5], "range": [14.0, 11.5, 9.8], "range_without_RPBE": [2.5, 2.0, 1.7]}}, "in_rev-vdW-DF2": {"bonded": "C to 1 Sc (×6)", "bonds_to_the_slab_Å": {"C1–Sc(s)": [2.29], "C4–Sc(s)": [2.5], "C5–Sc(s)": [2.48], "C7–Sc(s)": [2.52], "C9–Sc(s)": [2.51], "C11–Sc(s)": [2.47]}, "own_bonds_Å": {"C1–C4": 1.47, "C4–C5": 1.44, "C5–C7": 1.42, "C7–C9": 1.41, "C4–C11": 1.44, "C9–C11": 1.42}, "bader_charge_e": -1.22, "bader_charges_e": {"C1": -0.38, "C4": -0.1, "C5": -0.18, "C7": -0.16, "C9": -0.16, "C11": -0.18}, "work_function_eV": {"clean": 2.93, "with_it": 3.57}, "d_band_centre_of_the_bonded_atoms_when_clean_eV": 1.38, "largest_move_of_a_slab_atom_Å": 0.4, "wavenumbers_cm-1": "72 82 84 224 248 279 321 369 425 584 621 640 714 730 749 817 836 853 915 988 1014 1030 1061 1214 1218 1307 1373 1391 1396 1447 2902 2961 3093 3095 3121 3137", "poses_and_their_eV_above_it_on_the_structures_mesh": [["C to 1 Sc (×6)", 0.0], ["C to 1 Sc (×6)", 0.04], ["C to 2 Sc; C to 1 Sc (×2)", 0.19]], "structure_Å": "C1 0.00 0.00 2.35; H2 -0.34 0.95 2.80; H3 0.98 -0.27 2.79; C4 -0.99 -1.07 2.49; C5 -2.42 -0.92 2.53; H6 -2.94 0.04 2.58; C7 -3.02 -2.21 2.65; H8 -4.09 -2.40 2.76; C9 -1.99 -3.17 2.65; H10 -2.11 -4.24 2.77; C11 -0.75 -2.48 2.53; H12 0.24 -2.93 2.58; Sc(s) 0.53 0.59 0.20; Sc(s) -1.92 -2.07 0.40"}, "run_times": ["a search for a fragment's poses with the learned potential PET-MAD (76 atoms): 700 s on 16 vCPUs (Intel Xeon).", "relaxations with a learned potential, and not DFT (76 atoms): 28 s on one shared H100.", "rev-vdW-DF2 relaxation of a slab, 6 runs (64 to 76 atoms): 66 to 184 s each on 16 vCPUs (AMD EPYC, Intel Xeon).", "rev-vdW-DF2 single point on a slab, with a search for lower electronic states, 3 runs (64 to 76 atoms): 26 to 242 s each on 16 vCPUs (AMD EPYC, Intel Xeon).", "r²SCAN+rVV10 single point on a slab, with a search for lower electronic states, 2 runs (64 to 76 atoms): 99 to 165 s each on 16 vCPUs (AMD EPYC, Intel Xeon).", "optB88-vdW single point on a slab, with a search for lower electronic states, 2 runs (64 to 76 atoms): 34 to 69 s each on 16 vCPUs (AMD EPYC).", "RPBE single point on a slab, with a search for lower electronic states, 2 runs (64 to 76 atoms): 43 to 48 s each on 16 vCPUs (AMD EPYC, Intel Xeon).", "rev-vdW-DF2 force constants of an adsorbate by finite differences in the DFT code, 2 runs (76 atoms): 338 to 1,289 s each on 16 vCPUs (AMD EPYC, Intel Xeon)."]}